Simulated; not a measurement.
{"formula": "KDyS2", "space_group": "R-3m", "property": "effective masses", "method": {"name": "r²SCAN+rVV10 without spin–orbit coupling or phonons, as the bare bands' conductivity masses, averaged over each edge's carriers at 300 K", "program": "Our DFT code and BoltzTraP2 26.3.1", "known_error": "We have no test with 4f electrons in the core, and in our tests against HSE06 with spin–orbit coupling, r²SCAN's mean masses were 8% off for the electrons of 12 semiconductors and 13% off for the holes of nine, which were mostly too light."}, "notes": ["A carrier's mass is the harmonic mean over directions.", "The distance to the next band is the least at one k-point, among the states within 0.1 eV of the edge.", "Real 4f levels, which are left out, can lie within the gap, and then take the place of a band edge.", "Spin–orbit coupling splits a degenerate valence top, and can make the holes' density-of-states mass lighter.", "Coordinates of k are in the reciprocal axes of the conventional cell.", "The remaining notes are on the crystal's structure and ground state.", "Dy is calculated as trivalent, with its 4f electrons held in the core, so their moment and levels are left out. Its PAW file is pslibrary's, regenerated with an added f projector that was set by agreement with VASP.", "The gap in r²SCAN+rVV10 is usually too narrow, but the 4f levels that are left out, above all Pr's and Tb's, can really lie inside a wide gap, and make the real one narrower still."], "caution": "The crystal's structure or ground state is in some doubt; see the notes after the results.", "values": {"electron_mass_mₑ": 0.54, "electron_masses_by_direction_mₑ": {"in the ab plane": 0.48, "along c": 0.71}, "electron_density_of_states_mass_mₑ": 1.4, "effective_density_of_conduction_states_at_300_K_per_cm3": 4e+19, "conduction_bottom_at": "zone-boundary point k = (0, 0.5, 1)", "distance_to_the_next_conduction_band_eV": 2.63, "hole_mass_mₑ": 0.84, "hole_masses_by_direction_mₑ": {"in the ab plane": 0.61, "along c": 3.6}, "hole_density_of_states_mass_mₑ": 1.7, "effective_density_of_valence_states_at_300_K_per_cm3": 5.3e+19, "valence_top_at": "Γ", "distance_to_the_next_valence_band_eV": 0.0}, "structure": {"cell": {"a": 4.016, "c": 21.791}, "sites": [["K", "3a", 0, 0, 0], ["Dy", "3b", 0, 0, 0.5], ["S", "6c", 0, 0, 0.2347]], "relaxed_in": "r²SCAN+rVV10", "starting_structure": "a measured one from the Crystallography Open Database"}, "ground_state": {"method": "r²SCAN+rVV10", "program": "our DFT code", "energy_above_hull_meV_per_atom": 0, "magnetic_order_without_4f_moments": "none"}, "notes_on_the_results": {"notes": ["Two bands meet at the valence top.", "The remaining notes are on the crystal's structure and ground state.", "Learned potentials relaxed some other structures of this formula and put them higher, and DFT didn't calculate them, so one may still be lower."]}, "run_times": {"this_property": ["Our DFT code, r²SCAN+rVV10 single point with band energies, 6 runs (4 atoms, 108 k-points): from 5 s (bands at 58 k-points) to 8 s (bands at 253 k-points) on 4 vCPUs (AMD EPYC), summing to 38 s.", "BoltzTraP2, band interpolation and Boltzmann transport (4 atoms, 4 bands, 683 irreducible k-points): 37 s on 4 vCPUs (Intel Xeon).", "Together these used 5.0 vCPU-minutes."]}}